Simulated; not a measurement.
{"formula": "LaMgAl3", "space_group": "I-4m2", "property": "electric field gradients and quadrupole couplings", "method": {"name": "r²SCAN", "program": "dft", "known_error": "In our tests on 74 crystals, 83 quadrupole couplings of various elements lay typically 10% from the measured ones, and within 25% four times in five, though small ones can be far off."}, "notes": ["The gradients are for atoms at rest. Vzz is the tensor's principal value of largest size. A coupling is the size of eQVzz/h, for the isotope's tabulated quadrupole moment Q (Stone, IAEA, INDC(NDS)-0833, 2021). A site's number counts its element's sites in the structure's order."], "caution": "Some of these results are doubtful; see the notes after them.", "structure": {"cell": {"a": 4.422, "c": 11.474}, "sites": [["La", "2a", 0, 0, 0], ["Mg", "2c", 0, 0.5, 0.25], ["Al", "2d", 0, 0.5, 0.75], ["Al", "4e", 0, 0, 0.3894]], "relaxed_in": "r²SCAN", "starting_structure": "a calculated one from the Alexandria database"}, "values": {"sites": {"La": {"Vzz_1e21_V_per_m2": 6.43, "asymmetry": 0.0, "isotope": "139La", "quadrupole_coupling_size_MHz": 32.0, "highest_NQR_line_MHz": 6.86}, "Mg": {"Vzz_1e21_V_per_m2": -1.2, "asymmetry": 0.0, "isotope": "25Mg", "quadrupole_coupling_size_MHz": 5.75, "highest_NQR_line_MHz": 1.73}, "Al1": {"Vzz_1e21_V_per_m2": -0.72, "asymmetry": 0.0, "Vzz_axis": "along c", "isotope": "27Al", "quadrupole_coupling_size_MHz": 2.57, "highest_NQR_line_MHz": 0.771}, "Al2": {"Vzz_1e21_V_per_m2": -0.64, "asymmetry": 0.7, "Vzz_axis": "at right angles to c", "isotope": "27Al", "quadrupole_coupling_size_MHz": 2.28, "highest_NQR_line_MHz": 0.635}}}, "ground_state": {"method": "r²SCAN", "program": "dft", "energy_above_hull_meV_per_atom": 24, "magnetic_order": "none"}, "notes_on_the_results": {"notes": ["By Löwdin's projections, Al1's p orbital along the axis of Vzz holds 0.81 electrons, and the two across it 0.83 each on average; Al2's p orbital along the axis of Vzz holds 1.00 electrons, and the two across it 0.80 each on average. These counts move charge from anions to cations, so they compare only between sites with like neighbours, and to about 0.03 electron. In our tests an imbalance of under 0.2 electron followed the gradient poorly.", "At La and Mg, a coarser mesh of k-points may change the gradient by up to a quarter, or by 0.04 × 10²¹ V/m² where it is small."]}, "run_times": {"this_property": ["r²SCAN single point with electric field gradients (5 atoms, 4,000 k-points): 13 s on 16 vCPUs (AMD EPYC).", "r²SCAN single point with electric field gradients (5 atoms, 1,600 k-points): 13 s on 4 vCPUs (AMD EPYC).", "r²SCAN single point (5 atoms, 864 k-points): 13 s on 4 vCPUs (AMD EPYC).", "Together these used 5.2 vCPU-minutes."]}}